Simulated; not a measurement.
{"material": "Cmcm SrSn(010) on Pnma TiB(001)", "family": "joints between two conductors", "design": {"substrate": "TiB", "film": "SrSn", "fit": 1}, "method": "One abrupt interface between two stoichiometric slabs in vacuum, at 0 K, with the film strained to the substrate. Indices are on the axes of each space group's standard setting. Each crystal was relaxed beforehand in r²SCAN+rVV10 in VASP. The learned potential PET-MAD ranked its faces and endings, and with D3 chose the arrangement, and but for magnetic metals and some other magnets set the film's thinning and inner displacements and each slab's far face, which DFT holds as they are. r²SCAN+rVV10 in our DFT code (PAW, 480 eV, dipole correction) relaxed up to 6 Å on each side of the interface, and the same atoms of each slab alone, for up to three pairs of endings. The values are those of the pair with the highest work of separation less the cost of its two cuts, which is the potential's less what the bare slabs gain in DFT.", "check_against_measurements": {"summary": "The works were compared with published values for 30 pairs. The 6 pairs of solid elements, whose values rest on estimated surface energies, were 0.27 J/m² off (root mean square), but the 24 of a metal on a carbide, nitride or boride, mostly measured as liquid drops and then raised by 28% (the median by which the solid metals' calculated surface energies exceed their liquids' measured surface tensions), were 1.3 J/m² too high on average, and their differences hardly beat predicting none (1.15 against 1.26 J/m²). The work functions of 41 faces, nearly all of elements, were 0.31 eV off, and 0.11 eV too low on average. Works between other compounds, and the distance, are unchecked. About a fifth of the library was added after this comparison: most of its magnets, ordered alloys and semimetals, every crystal of over 24 atoms, and those with Pr, Nd or a noble gas.", "properties": {"work of separation": {"bar": "missed, with an error in a change of 1.18 J/m², against a bar of 0.45 and 1.44 for predicting no change", "least_change_taken_as_resolved": "1.45 J/m²"}, "contact potential": {"bar": "missed, with an error in a change of 0.41 eV, against a bar of 0.30 and 0.82 for predicting no change", "least_change_taken_as_resolved": "0.45 eV"}}}, "warnings": ["Nothing tests how far the two crystals would react in time, or whether this interface could be grown. Other faces, endings or oxygen contents can give very different values."], "caution": "Some of these results are doubtful; see the notes after them.", "substrate": {"formula": "TiB", "space_group": "Pnma", "lattice_lengths_A": [6.101, 3.047, 4.554], "face": "(001)", "cells_in_the_ending": 1, "outer_planes_before_relaxing": "TiB, TiB at 1.1 Å, TiB at 2.3 Å", "on_the_relaxed_bare_face": "each element's outermost atom lies at a depth of 0.0 Å for Ti and 0.3 Å for B", "bare_work_function_eV": 3.79}, "film": {"formula": "SrSn", "space_group": "Cmcm", "lattice_lengths_A": [5.071, 12.067, 4.5], "face": "(010)", "cells_in_the_ending": 1, "outer_planes_before_relaxing": "Sr, Sn at 0.7 Å, Sn at 2.6 Å", "on_the_relaxed_bare_face": "each element's outermost atom lies at a depth of 0.0 Å for Sr and 0.6 Å for Sn", "note": "The lattice lengths are the unstrained crystal's, and the bare levels the strained film's.", "bare_work_function_eV": 2.06}, "fit": "5 cells of SrSn(010) on 6 of TiB(001), with [10-1] along [1-10], in 111.5 Å² and 184 atoms; the film is strained by +0.6% and −2.8% in the plane and +0.7% along its normal", "values": {"work_of_separation_J_per_m2": 1.7, "shortest_distance_across_A": 2.72, "contact_potential_eV": -1.73}, "standard_errors": {}, "definitions": {"work_of_separation_J_per_m2": "The energy to part the interface into two relaxed slabs, with the film still strained.", "shortest_distance_across_A": "The shortest distance between an atom of the substrate and one of the film.", "contact_potential_eV": "The film's work function less the substrate's, on the bare faces that join."}, "search": ["the learned potential PET-MAD, with D3's dispersion, relaxed 30 placings of 3 pairs of endings, and has a work of separation of 1.98 J/m² for this one", "TiB ends, before relaxing and in one cell of its face, in TiB, TiB at 1.1 Å, TiB at 2.3 Å", "SrSn ends, before relaxing and in one cell of its face, in Sr, Sn at 0.7 Å, Sn at 2.6 Å"], "other_endings": ["in the same DFT with TiB ending in TiB, TiB at 1.3 Å, TiB at 2.3 Å, which ranks 0.13 J/m² behind: contact potential −1.53 eV and work of separation 1.50 J/m², with a bare work function of 3.60 eV for TiB and Sn–B nearest across (its joined cell's furthest atom, of Sn, moved 1.94 Å; less sure, for a rearranged joined cell and the start of a reaction or of mixing)", "in the same DFT with TiB ending in B, TiB at 1.0 Å, TiB at 2.2 Å, which ranks 0.29 J/m² behind: contact potential −1.82 eV and work of separation 1.60 J/m², with a bare work function of 3.88 eV for TiB and Sn–B nearest across (its joined cell's furthest atom, of Sr, moved 1.86 Å; less sure, for a rearranged joined cell)"], "bonding": "shortest distance across 2.72 Å (Sr–B, the film's atom first); contacts within 1.17 times their covalent radii and 0.7 Å of both atoms' shortest: Sr–B 9.9 per nm² at 2.72–3.19 Å, Sn–Ti 8.1 per nm² at 2.86–3.45 Å, Sr–Ti 7.2 per nm² at 3.03–3.52 Å", "structure": {"cell_A": [[3.047, 6.101, 0.0], [-15.236, 6.101, 0.0], [0.0, 0.0, 38.4]], "symbols": "Ti B B Ti Ti B B Ti Ti B B Ti Ti B B Ti Ti B B Ti Ti B B Ti Ti B B Ti Ti B B Ti Ti B B Ti Ti B B Ti Ti B B Ti Ti B B Ti Ti B B Ti Ti B B Ti Ti B B Ti Ti B B Ti Ti B B Ti Ti B B Ti Ti B B Ti Ti B B Ti Ti B B Ti Ti B B Ti Ti B B Ti Ti B B Ti Ti B B Ti Ti B B Ti Ti B B Ti Ti B B Ti Ti B B Ti Ti B B Ti Ti B B Ti Ti B B Ti Ti B B Ti Ti B B Ti Ti B B Ti Ti B B Ti Sr Sn Sn Sr Sr Sn Sn Sr Sr Sn Sn Sr Sr Sn Sn Sr Sr Sn Sn Sr Sr Sn Sn Sr Sr Sn Sn Sr Sr Sn Sn Sr Sr Sn Sn Sr Sr Sn Sn Sr", "substrate_atoms": 144, "positions_from_the_learned_potential_A": [[-9.91, 10.37, 7.29], [-14.48, 5.84, 7.57], [-9.9, 6.3, 8.24], [-11.43, 8.05, 8.4], [-11.43, 11.09, 9.61], [-9.9, 9.32, 9.66], [-11.43, 8.96, 10.57], [-9.9, 7.18, 10.68], [-9.9, 10.23, 11.84], [-14.47, 5.92, 11.95], [-9.9, 6.28, 12.85], [-11.43, 8.07, 12.95], [-11.43, 11.12, 14.12], [-9.9, 9.33, 14.22], [-11.43, 8.97, 15.12], [-9.9, 7.19, 15.2], [-9.91, 10.24, 16.37], [-14.48, 5.9, 16.5], [-9.9, 6.28, 17.36], [-11.42, 8.04, 17.42], [-11.39, 11.13, 18.7], [-9.89, 9.35, 18.81], [-11.4, 8.89, 19.47], [-9.9, 7.27, 19.79], [-9.91, 4.27, 7.29], [-11.43, 5.84, 7.57], [-6.86, 6.3, 8.24], [-8.38, 8.05, 8.4], [-11.43, 4.99, 9.61], [-6.86, 9.32, 9.66], [-8.38, 8.96, 10.57], [-6.86, 7.18, 10.68], [-9.9, 4.13, 11.84], [-11.43, 5.92, 11.95], [-6.86, 6.28, 12.85], [-8.38, 8.07, 12.95], [-11.43, 5.02, 14.12], [-6.86, 9.33, 14.22], [-8.38, 8.97, 15.11], [-6.85, 7.19, 15.21], [-9.9, 4.13, 16.36], [-11.43, 5.91, 16.45], [-6.85, 6.28, 17.38], [-8.38, 8.04, 17.42], [-11.41, 5.02, 18.58], [-6.86, 9.38, 18.81], [-8.38, 8.9, 19.44], [-6.86, 7.34, 19.78], [-6.86, 4.27, 7.29], [-8.38, 5.84, 7.57], [-3.81, 6.3, 8.24], [-5.33, 8.05, 8.4], [-8.38, 4.99, 9.61], [-6.86, 3.22, 9.66], [-5.33, 8.96, 10.57], [-3.81, 7.18, 10.68], [-6.86, 4.13, 11.84], [-8.38, 5.92, 11.95], [-3.81, 6.28, 12.85], [-5.33, 8.07, 12.95], [-8.38, 5.02, 14.12], [-6.86, 3.23, 14.22], [-5.33, 8.96, 15.12], [-3.8, 7.18, 15.24], [-6.85, 4.13, 16.38], [-8.37, 5.91, 16.45], [-3.81, 6.27, 17.42], [-5.33, 8.04, 17.46], [-8.39, 5.04, 18.58], [-6.87, 3.28, 18.88], [-5.35, 8.96, 19.49], [-3.86, 7.28, 19.84], [-3.81, 4.27, 7.29], [-5.33, 5.84, 7.57], [-0.76, 6.3, 8.24], [-2.29, 8.05, 8.4], [-5.33, 4.99, 9.61], [-3.81, 3.22, 9.66], [-5.33, 2.86, 10.57], [-0.76, 7.18, 10.68], [-3.81, 4.13, 11.84], [-5.33, 5.92, 11.95], [-0.76, 6.28, 12.85], [-2.29, 8.07, 12.95], [-5.33, 5.02, 14.12], [-3.81, 3.23, 14.22], [-5.33, 2.87, 15.12], [-0.76, 7.18, 15.25], [-3.81, 4.13, 16.4], [-5.33, 5.91, 16.49], [-0.76, 6.27, 17.44], [-2.29, 8.04, 17.5], [-5.36, 5.03, 18.65], [-3.83, 3.25, 18.86], [-5.37, 2.84, 19.54], [-0.77, 7.25, 19.85], [-12.95, 10.37, 7.29], [0.76, 5.84, 7.57], [-12.95, 6.3, 8.24], [0.76, 1.95, 8.4], [0.76, 4.99, 9.61], [-12.95, 9.32, 9.66], [0.76, 2.86, 10.57], [-12.95, 7.18, 10.68], [-12.95, 10.23, 11.84], [0.76, 5.92, 11.95], [-12.95, 6.28, 12.85], [0.76, 1.97, 12.95], [0.76, 5.02, 14.12], [-12.95, 9.33, 14.22], [0.76, 2.87, 15.12], [-12.96, 7.18, 15.22], [-12.95, 10.24, 16.39], [0.76, 5.91, 16.52], [-12.95, 6.28, 17.39], [0.76, 1.95, 17.47], [0.77, 5.03, 18.7], [-12.92, 9.35, 18.81], [0.79, 2.84, 19.52], [-12.91, 7.21, 19.68], [-0.76, 4.27, 7.29], [-2.29, 5.84, 7.57], [2.28, 6.3, 8.24], [-2.29, 1.95, 8.4], [-2.29, 4.99, 9.61], [-0.76, 3.22, 9.66], [-2.29, 2.86, 10.57], [-0.76, 1.08, 10.68], [-0.76, 4.13, 11.84], [-2.28, 5.92, 11.95], [2.29, 6.28, 12.85], [-2.29, 1.97, 12.95], [-2.29, 5.02, 14.12], [-0.76, 3.23, 14.22], [-2.29, 2.87, 15.13], [-0.77, 1.08, 15.24], [-0.76, 4.13, 16.41], [-2.28, 5.91, 16.52], [2.29, 6.27, 17.43], [-2.29, 1.94, 17.51], [-2.3, 5.02, 18.69], [-0.76, 3.25, 18.84], [-2.3, 2.85, 19.56], [-0.72, 1.16, 19.8], [-5.95, 8.31, 31.11], [-8.7, 10.14, 30.58], [-5.34, 5.87, 28.62], [-8.09, 7.7, 27.9], [-5.15, 5.88, 25.21], [-8.06, 7.57, 24.59], [-5.94, 7.72, 22.5], [-8.65, 10.09, 21.79], [-10.22, 7.09, 31.11], [-12.96, 8.92, 30.58], [-9.61, 4.65, 28.62], [-12.36, 6.48, 27.9], [-9.58, 4.51, 25.16], [-12.36, 6.43, 24.4], [-10.13, 7.03, 22.64], [-12.64, 9.4, 21.85], [-14.49, 5.87, 31.11], [-1.99, 1.6, 30.58], [-10.83, 9.53, 28.62], [1.66, 5.26, 27.9], [-10.87, 9.53, 25.16], [1.03, 4.89, 24.52], [-14.25, 6.24, 22.03], [-0.74, 3.9, 21.67], [-0.47, 4.65, 31.11], [-3.21, 6.48, 30.58], [0.14, 2.21, 28.62], [-2.6, 4.04, 27.9], [-0.03, 1.77, 25.02], [-2.13, 4.47, 24.63], [0.93, 6.78, 22.27], [-4.2, 3.88, 21.81], [-4.73, 3.43, 31.11], [-7.48, 5.26, 30.58], [-1.08, 7.09, 28.62], [-6.87, 2.82, 27.9], [-0.9, 7.52, 25.23], [-6.74, 2.85, 24.28], [-2.54, 6.82, 22.39], [-7.74, 4.64, 21.65]], "relaxed_positions_A": [[-9.91, 10.37, 7.29], [-14.48, 5.84, 7.57], [-9.9, 6.3, 8.24], [-11.43, 8.05, 8.4], [-11.43, 11.09, 9.61], [-9.9, 9.32, 9.66], [-11.43, 8.96, 10.57], [-9.9, 7.18, 10.68], [-9.9, 10.23, 11.84], [-14.47, 5.92, 11.95], [-9.9, 6.28, 12.85], [-11.43, 8.07, 12.95], [-11.43, 11.12, 14.12], [-9.9, 9.33, 14.22], [-11.43, 8.97, 15.12], [-9.91, 7.19, 15.21], [-9.9, 10.24, 16.39], [-14.47, 5.91, 16.53], [-9.9, 6.29, 17.39], [-11.42, 8.06, 17.43], [-11.38, 11.1, 18.73], [-9.89, 9.32, 18.77], [-11.41, 8.86, 19.48], [-9.9, 7.26, 19.84], [-9.91, 4.27, 7.29], [-11.43, 5.84, 7.57], [-6.86, 6.3, 8.24], [-8.38, 8.05, 8.4], [-11.43, 4.99, 9.61], [-6.86, 9.32, 9.66], [-8.38, 8.96, 10.57], [-6.86, 7.18, 10.68], [-9.9, 4.13, 11.84], [-11.43, 5.92, 11.95], [-6.86, 6.28, 12.85], [-8.38, 8.07, 12.95], [-11.43, 5.02, 14.12], [-6.86, 9.33, 14.22], [-8.38, 8.97, 15.11], [-6.85, 7.19, 15.22], [-9.9, 4.14, 16.39], [-11.43, 5.91, 16.48], [-6.85, 6.29, 17.39], [-8.38, 8.05, 17.41], [-11.41, 5.0, 18.6], [-6.86, 9.35, 18.78], [-8.38, 8.84, 19.43], [-6.82, 7.33, 19.85], [-6.86, 4.27, 7.29], [-8.38, 5.84, 7.57], [-3.81, 6.3, 8.24], [-5.33, 8.05, 8.4], [-8.38, 4.99, 9.61], [-6.86, 3.22, 9.66], [-5.33, 8.96, 10.57], [-3.81, 7.18, 10.68], [-6.86, 4.13, 11.84], [-8.38, 5.92, 11.95], [-3.81, 6.28, 12.85], [-5.33, 8.07, 12.95], [-8.38, 5.02, 14.12], [-6.86, 3.23, 14.22], [-5.33, 8.97, 15.12], [-3.81, 7.19, 15.24], [-6.85, 4.13, 16.4], [-8.38, 5.92, 16.47], [-3.82, 6.28, 17.43], [-5.33, 8.04, 17.44], [-8.38, 5.03, 18.59], [-6.87, 3.25, 18.86], [-5.34, 8.91, 19.47], [-3.87, 7.24, 19.89], [-3.81, 4.27, 7.29], [-5.33, 5.84, 7.57], [-0.76, 6.3, 8.24], [-2.29, 8.05, 8.4], [-5.33, 4.99, 9.61], [-3.81, 3.22, 9.66], [-5.33, 2.86, 10.57], [-0.76, 7.18, 10.68], [-3.81, 4.13, 11.84], [-5.33, 5.92, 11.95], [-0.76, 6.28, 12.85], [-2.29, 8.07, 12.95], [-5.33, 5.02, 14.12], [-3.81, 3.23, 14.22], [-5.33, 2.86, 15.12], [-0.76, 7.18, 15.25], [-3.81, 4.13, 16.41], [-5.33, 5.91, 16.5], [-0.77, 6.28, 17.44], [-2.3, 8.04, 17.48], [-5.36, 5.01, 18.64], [-3.83, 3.22, 18.85], [-5.35, 2.77, 19.53], [-0.76, 7.23, 19.88], [-12.95, 10.37, 7.29], [0.76, 5.84, 7.57], [-12.95, 6.3, 8.24], [0.76, 1.95, 8.4], [0.76, 4.99, 9.61], [-12.95, 9.32, 9.66], [0.76, 2.86, 10.57], [-12.95, 7.18, 10.68], [-12.95, 10.23, 11.84], [0.76, 5.92, 11.95], [-12.95, 6.28, 12.85], [0.76, 1.97, 12.95], [0.76, 5.02, 14.12], [-12.95, 9.33, 14.22], [0.76, 2.87, 15.12], [-12.96, 7.19, 15.23], [-12.95, 10.25, 16.41], [0.76, 5.91, 16.54], [-12.94, 6.28, 17.42], [0.77, 1.96, 17.47], [0.75, 5.01, 18.71], [-12.93, 9.33, 18.82], [0.78, 2.81, 19.54], [-12.92, 7.18, 19.72], [-0.76, 4.27, 7.29], [-2.29, 5.84, 7.57], [2.28, 6.3, 8.24], [-2.29, 1.95, 8.4], [-2.29, 4.99, 9.61], [-0.76, 3.22, 9.66], [-2.29, 2.86, 10.57], [-0.76, 1.08, 10.68], [-0.76, 4.13, 11.84], [-2.28, 5.92, 11.95], [2.29, 6.28, 12.85], [-2.29, 1.97, 12.95], [-2.29, 5.02, 14.12], [-0.76, 3.23, 14.22], [-2.28, 2.87, 15.12], [-0.76, 1.08, 15.25], [-0.76, 4.13, 16.41], [-2.29, 5.91, 16.53], [2.29, 6.28, 17.46], [-2.29, 1.95, 17.5], [-2.3, 5.01, 18.68], [-0.76, 3.24, 18.82], [-2.3, 2.82, 19.54], [-0.73, 1.14, 19.83], [-5.96, 8.3, 31.16], [-8.7, 10.13, 30.63], [-5.35, 5.86, 28.67], [-8.09, 7.69, 27.95], [-5.18, 5.89, 25.21], [-8.12, 7.54, 24.68], [-6.06, 7.83, 22.58], [-8.68, 10.06, 21.83], [-10.22, 7.08, 31.16], [-12.97, 8.91, 30.63], [-9.61, 4.64, 28.67], [-12.36, 6.47, 27.95], [-9.61, 4.47, 25.16], [-12.38, 6.43, 24.43], [-10.14, 6.99, 22.68], [-12.7, 9.24, 21.94], [-14.49, 5.86, 31.16], [-2.0, 1.59, 30.63], [-10.83, 9.52, 28.67], [1.66, 5.25, 27.95], [-10.89, 9.54, 25.17], [1.0, 4.87, 24.53], [-14.27, 6.07, 22.0], [-0.8, 3.93, 21.68], [-0.47, 4.64, 31.16], [-3.22, 6.47, 30.63], [0.14, 2.2, 28.67], [-2.61, 4.03, 27.95], [-0.07, 1.73, 25.01], [-2.13, 4.48, 24.69], [0.92, 6.77, 22.29], [-4.24, 3.97, 21.79], [-4.74, 3.42, 31.16], [-7.48, 5.25, 30.63], [-1.08, 7.08, 28.67], [-6.87, 2.81, 27.95], [-0.87, 7.56, 25.23], [-6.73, 2.84, 24.28], [-2.51, 6.87, 22.39], [-7.81, 4.68, 21.67]], "largest_force_eV_per_A": 0.032}, "notes_on_the_results": {"warnings": ["The joined cell has rearranged, moving an atom of Sr in SrSn by 4.1 Å, and another search could end elsewhere."]}, "run_times": ["structure search with the learned potential PET-MAD and D3 (184 atoms): 431 s on 16 vCPUs (AMD EPYC).", "r²SCAN+rVV10 relaxation of a slab in our DFT code, 6 runs (144 to 184 atoms): 260 to 1,326 s each on 16 vCPUs (AMD EPYC, Intel Xeon).", "r²SCAN+rVV10 single point of a slab in our DFT code, 6 runs (144 to 184 atoms): 43 to 445 s each on 16 vCPUs (AMD EPYC).", "r²SCAN+rVV10 relaxation of a slab in our DFT code (40 atoms): 107 s on 16 vCPUs (AMD EPYC).", "r²SCAN+rVV10 single point of a slab in our DFT code (40 atoms): 103 s on 16 vCPUs (AMD EPYC)."]}